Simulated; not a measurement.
{"fragment": "SiBr3Cl", "formula": "SiBr3Cl", "face": "tetragonal MoSi₂(110)", "about": "Part of a network of reactions for the thermal atomic layer deposition of MoSi2 on itself. The slab was cut from the crystal at rev-vdW-DF2's lattice (a = 3.215, c = 7.867 Å), and is 6.8 Å thick, with its lowest 50% of atoms held and Mo and Si outermost. In rev-vdW-DF2 its surface energy is 8% above that of the lowest face that was tried, (112), at chemical potentials midway between those of the film's equilibria with its two neighbouring solids. In rev-vdW-DF2's tests of this slab with Cl, CO and an adatom, a finer k-mesh than the energies' moved an energy of adsorption by up to 0.005 eV (0.2%), a wider cell (where the site was the same) by 0.007 eV (0.3%), and more held layers by 0.04 eV (2.1%), where the percentages are of those energies' mean size. The film is taken to be this form of the crystal, though it may grow in another, or be amorphous.", "method": "Plane-wave PAW DFT. rev-vdW-DF2 made the structures and vibrations, from starts that learned potentials proposed, and r²SCAN+rVV10, optB88-vdW and RPBE are single points on those structures. optB88-vdW is close kin to rev-vdW-DF2, so their agreement shows little, and RPBE has no dispersion, so it binds large fragments too weakly. A star marks what is adsorbed. Each fragment is alone in its cell on a clean face, where a film that grows is crowded and rough. Energies are electronic, with no zero-point energy unless they say so. The slab is Mo28Si56, with its lowest 42 atoms held, in a cell of 1.25 nm² by 25 Å, with a dipole correction. Its k-mesh is 2×2 shifted for structures and 3×3 for energies, which are extrapolated from a Gaussian smearing of 0.2 eV. Each energy had a search for lower electronic states. rev-vdW-DF2's also tested for a magnet, and the other methods have spin only where it found one. Free molecules and solids were relaxed in rev-vdW-DF2 too, in cells and meshes of their own, and each method has one cutoff for them and the slab. Atoms count as bonded within 1.22 times the sum of their covalent radii plus 0.1 Å, and hollows of different stacking aren't told apart. Wavenumbers are with the slab held still, so by the reduced mass the stretch of a bond to one of its atoms is too low, by up to about half where that atom is much the lighter.", "search": "The learned potential PET-MAD relaxed 112 starts, which were made by bringing the free molecule down onto the face, and as that could put its centre on the slab, 72 more that were docked. It then tried 96 changes to the lowest. Another learned potential relaxed 144 more starts. DFT relaxed 2 of the proposed structures.", "known_errors": ["Against 9 binding energies of H, O and small molecules on Ru, Rh and Ir, derived from measurements, the mean absolute error was 0.33 eV (29% of the mean size) in rev-vdW-DF2, 0.49 (43%) in r²SCAN+rVV10, 0.33 (29%) in optB88-vdW and 0.29 (25%) in RPBE. In rev-vdW-DF2, all of them were too strong. RPBE's error is mostly that of NH₃ and two alkanes, which it binds too weakly or not at all. In rev-vdW-DF2, 7 differences between them of over 0.2 eV (0.61 on average) were 25% off, and 100% had the right sign. So rev-vdW-DF2 missed our pass mark (0.2 eV and 25%, with differences under 50% off and 85% right in sign). Trends between faces are barely tested. No measured case had a halogen, a precursor or a large ligand, or was on Mo or a compound.", "A random 75 early fragments were searched again, about three times as hard and from another seed. In rev-vdW-DF2 that found a state over 0.1 eV lower (3% of a mean formation energy) in 6 of them, by at most 0.8 eV. The larger ones among them had had about 50 to 65 starts on PET-MAD, where later ones have 112."], "adsorption_energy_eV": {"reaction": "SiBr3Cl(g) → SiBr3Cl*", "rev-vdW-DF2": -2.47, "r²SCAN+rVV10": -2.31, "optB88-vdW": -2.51, "RPBE": -0.93, "range": "1.58 eV, 77% of their mean size (0.20 eV without RPBE)", "signs": "agree"}, "formation_energy_eV": {"reaction": "HCl(g) + SiH4(g) + 3 HBr(g) → SiBr3Cl* + 4 H2(g)", "rev-vdW-DF2": -5.5, "r²SCAN+rVV10": -5.48, "optB88-vdW": -5.63, "RPBE": -3.58, "range": "2.05 eV, 41% of their mean size (0.15 eV without RPBE)", "signs": "agree"}, "desorption": {"about": "Whole, by detailed balance with an ideal gas, assuming that every collision sticks with no barrier, on 15 sites a nm². It may react sooner. The adsorbate's atoms vibrate harmonically on a rigid slab, with imaginary modes and those under 50 cm⁻¹ raised to that, which understates the entropy of what is loosely bound.", "°C": [200, 300, 400], "rev-vdW-DF2_zero_point_change_on_adsorbing_eV": -0.01, "free_energy_of_adsorption_at_10_Pa_eV": {"rev-vdW-DF2": [-1.18, -0.92, -0.66], "r²SCAN+rVV10": [-1.01, -0.75, -0.5], "optB88-vdW": [-1.21, -0.95, -0.7], "RPBE": [0.37, 0.63, 0.88]}, "log10_rate_constant_per_s": {"rev-vdW-DF2": [-8.9, -4.5, -1.4], "r²SCAN+rVV10": [-7.1, -3.0, -0.1], "optB88-vdW": [-9.2, -4.7, -1.6], "RPBE": [7.6, 9.1, 10.2], "range": [16.8, 13.8, 11.8], "range_without_RPBE": [2.1, 1.7, 1.5]}}, "in_rev-vdW-DF2": {"bonded": "Si to 1 Si; Br to 1 Mo (×3)", "bonds_to_the_slab_Å": {"Si2–Si(s)": [2.52], "Br3–Mo(s)": [2.67], "Br4–Mo(s)": [2.69], "Br5–Mo(s)": [2.67]}, "own_bonds_Å": {"Cl1–Si2": 2.11, "Si2–Br3": 2.53, "Si2–Br4": 2.52, "Si2–Br5": 2.54}, "bader_charge_e": -0.82, "bader_charges_e": {"Cl1": -0.71, "Si2": 1.37, "Br3": -0.49, "Br4": -0.5, "Br5": -0.49}, "work_function_eV": {"clean": 4.45, "with_it": 5.05}, "d_band_centre_of_the_bonded_atoms_when_clean_eV": -0.11, "largest_move_of_a_slab_atom_Å": 0.2, "wavenumbers_cm-1": "35 39 41 60 65 109 113 114 136 144 147 185 243 245 484", "poses_and_their_eV_above_it_on_the_structures_mesh": [["Si to 1 Si; Br to 1 Mo (×3)", 0.0], ["Cl to 1 Mo; Si to 1 Si; Br to 1 Mo (×2)", 0.15]], "structure_Å": "Cl1 0.00 0.00 4.82; Si2 0.03 -0.01 2.72; Br3 -1.57 -1.97 2.61; Br4 2.51 -0.48 2.64; Br5 -0.73 2.41 2.61; Si(s) -0.02 0.00 0.20; Mo(s) -1.72 -2.01 -0.05; Mo(s) 2.60 -0.50 -0.04; Mo(s) -0.85 2.51 -0.05"}, "run_times": ["a search for a fragment's poses with the learned potential PET-MAD (89 atoms): 810 s on 16 vCPUs (AMD EPYC).", "relaxations with a learned potential, and not DFT (89 atoms): 22 s on one shared H100.", "rev-vdW-DF2 relaxation of a slab, 3 runs (84 to 89 atoms): 23 to 185 s each on 16 vCPUs (AMD EPYC, Intel Xeon).", "rev-vdW-DF2 single point on a slab, with a search for lower electronic states, 3 runs (84 to 89 atoms): 23 to 320 s each on 16 vCPUs (AMD EPYC, Intel Xeon).", "r²SCAN+rVV10 single point on a slab, with a search for lower electronic states, 2 runs (84 to 89 atoms): 89 to 370 s each on 16 vCPUs (AMD EPYC, Intel Xeon).", "optB88-vdW single point on a slab, with a search for lower electronic states, 2 runs (84 to 89 atoms): 34 to 87 s each on 16 vCPUs (AMD EPYC, Intel Xeon).", "RPBE single point on a slab, with a search for lower electronic states, 2 runs (84 to 89 atoms): 35 to 37 s each on 16 vCPUs (AMD EPYC).", "rev-vdW-DF2 force constants of an adsorbate by finite differences in the DFT code (89 atoms): 484 s on 16 vCPUs (AMD EPYC)."]}